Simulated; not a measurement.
{"material": "amorphous Al₅₇Bi₄₃ oxide", "nominal_atomic_percent": {"Al": 22.8, "Bi": 17.2, "O": 60.0}, "how_its_cells_were_made": "The learned potential PET-MAD-S 1.6 cooled 6 melts of about 100 atoms (starting temperature 3400 to 4100 K) at 75 to 90 K/ps, with its pressure corrected to DFT's, to 45% of their starting temperature, and then to 300 K in a few ps. VASP, in r²SCAN+rVV10 without spin, then relaxed each glass's atoms and volume at 0 K. Springs kept the hot anions from pairing. So fast a quench leaves more disorder than a real glass has, and the composition may really crystallise or unmix.", "cell": "Number 3 of 6. One cell's values scatter about the glass's.", "atoms_in_the_cell": {"Al": 23, "Bi": 17, "O": 60}, "structure": {"method": "A learned potential's quench, last relaxed in r²SCAN+rVV10 by our DFT code.", "cubic_cell_side_angstrom": 11.141, "positions_angstrom": {"Al": [[9.97, 7.53, 2.15], [1.86, 8.07, 9.09], [8.7, 1.27, 4.17], [8.84, 2.11, 1.3], [0.91, 5.52, 0.55], [1.13, 5.09, 9.0], [5.59, 6.55, 5.8], [9.66, 4.2, 10.28], [6.28, 10.59, 8.08], [10.95, 2.07, 8.32], [7.99, 7.02, 4.04], [6.76, 9.62, 4.0], [9.27, 10.58, 8.39], [8.07, 8.31, 6.71], [0.33, 1.08, 4.99], [0.89, 10.68, 7.38], [5.96, 0.61, 5.21], [6.22, 1.35, 10.95], [1.92, 7.31, 2.99], [0.73, 3.48, 6.13], [7.85, 1.92, 7.14], [2.45, 8.42, 0.53], [6.73, 4.06, 9.15]], "Bi": [[10.85, 8.96, 4.79], [4.1, 3.84, 10.82], [4.94, 7.17, 2.42], [7.36, 5.46, 0.8], [7.39, 9.55, 0.44], [9.07, 5.37, 6.8], [4.3, 2.89, 6.8], [10.38, 4.79, 3.39], [2.42, 3.55, 3.32], [3.65, 11.13, 2.02], [5.22, 7.39, 9.09], [0.99, 2.08, 0.39], [3.58, 9.6, 6.22], [3.39, 0.41, 9.29], [2.39, 6.21, 5.77], [6.62, 3.79, 4.17], [10.89, 10.07, 0.37]], "O": [[0.98, 0.74, 8.69], [7.63, 0.97, 0.74], [10.5, 2.71, 9.92], [10.58, 6.06, 1.47], [1.32, 10.91, 5.64], [4.62, 1.21, 0.55], [6.6, 0.66, 6.85], [9.13, 1.22, 8.15], [10.42, 1.3, 1.2], [0.92, 8.43, 10.56], [1.23, 5.52, 3.6], [6.06, 0.24, 9.59], [8.31, 2.32, 5.53], [0.69, 3.77, 7.93], [5.26, 4.85, 5.58], [6.35, 9.21, 2.35], [3.46, 6.47, 3.76], [10.44, 10.02, 7.26], [5.99, 4.78, 2.28], [3.71, 0.68, 7.16], [9.29, 8.96, 1.33], [5.02, 2.03, 4.9], [8.05, 5.41, 4.84], [8.53, 2.49, 2.96], [7.29, 0.2, 4.09], [10.96, 5.39, 10.17], [6.32, 3.04, 10.52], [11.11, 1.91, 6.52], [6.85, 3.24, 7.65], [3.57, 2.55, 9.28], [9.39, 10.14, 10.06], [1.64, 7.99, 4.82], [2.18, 1.52, 2.27], [4.13, 7.32, 6.46], [10.14, 0.31, 4.22], [6.47, 7.68, 10.82], [9.56, 7.4, 6.75], [2.19, 4.81, 10.39], [6.85, 7.05, 6.95], [0.97, 3.91, 1.5], [0.68, 2.73, 4.28], [8.28, 4.81, 9.4], [2.01, 9.43, 7.98], [2.5, 10.3, 0.48], [2.06, 6.72, 1.21], [0.41, 8.43, 2.59], [3.37, 7.99, 10.12], [5.35, 10.12, 4.97], [6.14, 7.25, 4.24], [10.83, 4.85, 5.67], [9.83, 7.09, 3.92], [8.94, 3.8, 0.71], [8.1, 6.82, 2.25], [4.95, 9.5, 7.92], [8.01, 8.71, 4.93], [3.22, 8.59, 2.24], [2.5, 3.6, 5.77], [5.25, 5.07, 9.4], [1.62, 6.58, 8.2], [7.8, 9.65, 7.85]]}}, "density": {"method": "The volume that VASP's r²SCAN+rVV10 gave after the learned potential's quench.", "known_error": "It was 4% from the measured density (root mean square) in 45 oxide glasses and dense films.", "g_per_cm3": 6.16}, "thermal_conductivity": {"method": "Calculated by the harmonic theory of Allen and Feldman, in r²SCAN+rVV10 without spin, by our plane-wave PAW DFT code. That relaxed the cell's atoms again at its volume, to 0.003 eV/Å, and found its force constants by perturbation theory, at 500 eV and Γ. They were interpolated to 4×4×4 wavevectors, with the long-ranged forces of the Born charges. A mode's diffusivity sums its couplings to the others by the heat flux, and we gave that sum's delta function a Gaussian's standard deviation of 1.2 meV, which is four spacings of the lower half of the modes. The modes have Bose–Einstein statistics, and the structure is frozen at every temperature. Anharmonicity, the long free paths of sound waves, any electrons' heat and a film's interfaces are left out.", "known_error": "It usually reads low, and it failed its check on films. For about 55 bulk oxide glasses at room temperature, it gave a median 0.8 of the measured value, and 0.65 to 1.1 for eight in ten. About a quarter of those were measured as diffusivities, which we multiplied by our own heat capacities. For 19 oxide and nitride films the median was 0.8 too, but that range was 0.5 to 1.6, and it predicted the changes between one laboratory's films no better than assuming none. In–Zn and In–Ga–Zn oxides read 0.45 to 0.75, and no oxide of Hf or Zr could be checked. Other temperatures are nearly unchecked, and the cold values can be much lower still, as Si₃N₄'s was at 100 K.", "at_300_k_w_per_m_k": 0.719, "along_x_y_and_z_at_300_k_w_per_m_k": [0.668, 0.731, 0.759], "by_temperature_w_per_m_k": {"100 K": 0.332, "150 K": 0.481, "200 K": 0.589, "250 K": 0.665, "300 K": 0.719, "400 K": 0.787, "500 K": 0.825, "600 K": 0.848}}, "dielectric_response": {"method": "Perturbation theory in r²SCAN+rVV10 by our DFT code, on a shifted 2×2×2 mesh, with the ions' part from the harmonic modes at Γ. One soft mode can dominate that part in a cell.", "known_error": "These weren't themselves checked against measurements. In 356 oxide cells both constants were a median 2% above those of a method in VASP, whose static constant erred by about 25% against measured oxides. That one was 1.6 to 1.8 times too high for five of nine films with much La or Zr, and only 0.4 to 0.6 of the four highest measured constants, those of Nb₂O₅, SrTa₂O₆, LaLuO₃ and a bismuth borate.", "electronic_dielectric_constant": 4.07, "static_dielectric_constant": 19.2, "mean_born_charges_e": {"Al": 2.81, "Bi": 4.0, "O": -2.21}}, "run_times": ["r²SCAN+rVV10 relaxation, perturbation theory with a field and Allen–Feldman sums in our DFT code (100 atoms): 591 s on 16 vCPUs (AMD EPYC)."]}